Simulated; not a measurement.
{"formula": "Y2CuAl", "space_group": "Amm2", "property": "orbital make-up of the electronic states", "method": {"name": "r²SCAN, with Löwdin's projections of the states", "program": "our DFT code", "known_error": "In our tests on 61 crystals, our DFT code and VASP agreed within 0.05 eV on a centre and 1 point on a share nine times in ten, but another choice of orbitals often changes a share by 10 to 60% of itself, and typically moves a centre by 0.1 eV, or by 0.3 for an early metal's d and 0.7 for a metal's p."}, "notes": ["Our DFT code projects the states on free atoms' orbitals, made orthogonal by Löwdin's method, and our own script averages over energy, so counts and shares are approximate.", "A shell's centre is the mean energy of the middle 80% of its filled states, over all its element's atoms, and its marks are the means around their 10% and 90% points. Its count includes its share of the bonds, so a formally empty shell has one too.", "Energies are from the Fermi level, and states are counted down to −12 eV, or −17 for Y 4d and Al 3p. A shell may have gaps between its marks, so its centre is a mean and needn't be a level. Weight in a distant band can pull a mark far out, and the centre too.", "Densities of states are of both spins, and are converged to about 5%, except beside narrow peaks and in dips. Those at the Fermi level are averaged over about 0.1 eV, so beside a steep edge they take in its tail.", "The rest of the states lies in shells that aren't named, such as most elements' outer s, or in no orbital, as between the atoms. Most metals' empty p shells aren't projected on, so their neighbours' counts and shares take in part of that weight.", "The d shell of Y is wide enough to take in part of the neighbours' states, so its weight in the filled states and at the Fermi level can be too high."], "caution": "The crystal's structure or ground state is in some doubt; see the notes after the results.", "structure": {"cell": {"a": 4.385, "b": 3.771, "c": 11.3}, "sites": [["Y", "2a", 0, 0, 0], ["Y", "2b", 0.5, 0, 0.2977], ["Cu", "2a", 0, 0, 0.7114], ["Al", "2b", 0.5, 0, 0.5834]], "relaxed_in": "r²SCAN", "starting_structure": "a calculated one from the Alexandria database"}, "values": {"filled_shells": {"Y 4d": {"electrons_per_atom": 2.0, "centre_eV": -1.52, "lower_mark_eV": -4.2, "upper_mark_eV": -0.2}, "Cu 3d": {"electrons_per_atom": 9.7, "centre_eV": -3.09, "lower_mark_eV": -3.4, "upper_mark_eV": -2.6}, "Al 3p": {"electrons_per_atom": 2.6, "centre_eV": -1.78, "lower_mark_eV": -4.1, "upper_mark_eV": -0.3}}, "states_at_the_fermi_level_per_eV_per_atom": 0.87, "mean_states_per_eV_per_atom_in_ranges_from_the_fermi_level": {"−1.5 to 0 eV": 0.77, "−0.3 to 0 eV": 0.93, "0 to 0.3 eV": 0.8, "0 to 1.5 eV": 0.8}, "shares_at_the_fermi_level_percent": {"Y 4d": 64, "Al 3p": 17, "Cu 3d": 3, "the rest": 16}, "states_at_the_fermi_level_per_eV_per_atom_of_its_element": {"Y 4d": 1.11, "Cu 3d": 0.11, "Al 3p": 0.6}}, "ground_state": {"method": "r²SCAN", "program": "our DFT code", "energy_above_hull_meV_per_atom": 58, "magnetic_order": "ferromagnetic", "kind_of_order_is_decided_in_this_method": false}, "notes_on_the_results": {"notes": ["Within 1.5 eV of the Fermi level the density of states, per eV and atom and averaged over about 0.1 eV, is highest (1.05) at +0.80 eV. Within 1.5 eV of the Fermi level it is lowest (0.50) at −1.30 eV.", "The remaining notes are on the crystal's structure and ground state.", "Another structure of this formula, one from Alexandria in space group P4/mmm, lies 22 meV per atom below the crystal.", "The magnetic order is undecided, since a rougher run with opposed spins, which are slight within the atomic spheres, ended near or below parallel spins and wasn't followed up. DFT often gives a metal weak moments that the real one lacks, so this one's may not be real."]}, "run_times": {"this_property": ["Our DFT code, r²SCAN single point with density of states, 3 runs (4 atoms, 4,860-point k-mesh for the density of states, spin-polarised): from 2.1 min (800 k-points) to 3.6 min (2,700 k-points) on 16 vCPUs, summing to 8.7 min."]}}